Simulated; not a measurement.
{"formula": "Cs4CaCd3F12", "space_group": "Im-3m", "property": "spin–orbit splittings at the band edges", "method": {"name": "r²SCAN with spin–orbit coupling", "program": "dft", "known_error": "In our tests on 11 semiconductors with no atom heavier than tellurium, r²SCAN's split-off energies were typically 5% under the measured ones (in Carrier and Wei, arXiv:cond-mat/0403409), while its gaps are usually too narrow, and its spin splittings have had only one test against measurement (Sakano et al., arXiv:1205.3005)."}, "notes": ["The bands, and so the gap, were made self-consistent with spin–orbit coupling, with no atom moved.", "The crystal has an inversion, which with time reversal keeps every level twofold, so no band's spins are split.", "The remaining notes are on the crystal's structure and ground state.", "The gap of a halide in r²SCAN is typically 25 to 35% too narrow, by our tests."], "structure": {"cell": {"a": 8.972}, "sites": [["Cs", "8c", 0.25, 0.25, 0.25], ["Ca", "2a", 0, 0, 0], ["Cd", "6b", 0, 0.5, 0.5], ["F", "12d", 0.25, 0, 0.5], ["F", "12e", 0.2509, 0, 0]], "relaxed_in": "r²SCAN", "starting_structure": "a calculated one from the Alexandria database"}, "values": {"r²SCAN_gap_without_the_coupling_eV": 4.74, "r²SCAN_gap_with_the_coupling_eV": 4.73, "valence_top_at": "Γ", "conduction_bottom_at": "Γ", "valence_spin_splitting_meV": 0, "valence_spin_splitting_coefficient_α_eV_Å": 0, "conduction_spin_splitting_meV": 0, "conduction_spin_splitting_coefficient_α_eV_Å": 0}, "ground_state": {"method": "r²SCAN", "program": "dft", "energy_above_hull_meV_per_atom": 0, "magnetic_order": "none"}, "notes_on_the_results": {"notes": ["Without the coupling, neither edge is a threefold level that lies clear of the other bands, so no split-off energy is given."]}, "run_times": {"this_property": ["r²SCAN+SOC single point with band energies (20 atoms, 3×3×3 k-mesh, with a search for the band edges over many further k-points): 9 s on 16 vCPUs (Intel Xeon)."]}}